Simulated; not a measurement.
{"formula": "VFePt", "space_group": "Cmcm", "property": "plasma frequency and Fermi velocity", "method": {"name": "r²SCAN", "program": "The DFT code and BoltzTraP2 26.3.1", "known_error": "In our tests on 28 metals, its plasma frequencies missed the measured ones by 13% in the median and were mostly too high, most of all in the magnets Fe and FeSn, at 1.7 and 2.6 times the measured."}, "notes": ["BoltzTraP2 interpolated the bands from 1458 irreducible k-points. The sums over the Fermi surface are at 300 K, without spin–orbit coupling. The plasma frequency is Drude's, unscreened. All electrons are taken to have one mean free path λ, which isn't calculated. Correlations that make electrons heavier are left out.", "These are the figures of the magnetic order that is given, and can change much with that order.", "The remaining notes are on the crystal's structure and ground state.", "r²SCAN puts the magnetic metals Cr, Fe and Co too low in energy beside many of their compounds, so one that has been made can seem unstable, most of all where that element is among its competing phases.", "r²SCAN can give a metal moments that are too large, or that the real one lacks, and can choose the wrong order.", "r²SCAN's large moments on V made several metals' volumes over 5% too large in our tests."], "values": {"plasma_frequency_eV": 3.5, "rms_fermi_velocity_1e5_m_per_s": 3.27, "resistivity_times_mean_free_path_1e-16_ohm_m2": 13.9, "lowest_plasma_frequency_eV": 1.51, "highest_plasma_frequency_eV": 4.66, "resistivity_times_mean_free_path_along_best_axis_1e-16_ohm_m2": 7.83, "resistivity_times_mean_free_path_along_worst_axis_1e-16_ohm_m2": 68.9}, "structure": {"cell": {"a": 3.822, "b": 10.974, "c": 3.95}, "sites": [["V", "4c", 0, 0.0958, 0.25], ["Fe", "4c", 0, 0.7505, 0.25], ["Pt", "4c", 0, 0.4129, 0.25]], "relaxed_in": "r²SCAN", "starting_structure": "a calculated one from the Alexandria database"}, "ground_state": {"method": "r²SCAN", "program": "dft", "energy_above_hull_meV_per_atom": 83, "magnetic_order": "antiferromagnetic"}, "notes_on_the_results": {"notes": ["The plasma frequency is 4.66 eV along a, 3.59 along c and 1.51 along b, with a root mean square of 3.50. On their own k-mesh, these sums have 0.61 states per eV and atom at the Fermi level.", "The resistivity times λ is 7.83 × 10⁻¹⁶ Ω m² along a, 13.7 along c and 68.9 along b, with a harmonic mean of 13.9."]}, "run_times": {"this_property": ["r²SCAN single point with band energies, 11 runs (12 atoms, 640 k-points, spin-polarised): from 22 s (bands at 90 k-points) to 50 s (bands at 320 k-points) on 16 vCPUs (AMD EPYC), summing to 6.7 min.", "BoltzTraP2, band interpolation and Boltzmann transport, 4 runs (12 atoms, 26 bands): from 7 s (225 irreducible k-points) to 24 s (1,458 irreducible k-points) on 4 vCPUs (AMD EPYC), summing to 48 s.", "Together these used 1.8 vCPU-hours."]}}